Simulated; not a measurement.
{"formula": "Nd2(SO4)3", "space_group": "C2/c", "property": "orbital make-up of the electronic states", "method": {"name": "r²SCAN, with Löwdin's projections of the states", "program": "our DFT code", "known_error": "In our tests on 61 crystals, our DFT code and VASP agreed within 0.05 eV on a centre and 1 point on a share nine times in ten, but another choice of orbitals often changes a share by 10 to 60% of itself, and typically moves a centre by 0.1 eV, or by 0.3 for an early metal's d and 0.7 for a metal's p."}, "notes": ["Our DFT code projects the states on free atoms' orbitals, made orthogonal by Löwdin's method, and our own script averages over energy, so counts and shares are approximate.", "A shell's centre is the mean energy of the middle 80% of its filled states, over all its element's atoms, and its marks are the means around their 10% and 90% points. Its count includes its share of the bonds, so a formally empty shell has one too.", "What a shell has below the lowest energy that is counted, as in the 2s bands of N, O and F, is left out, so its count can be short.", "Energies are from the valence-band top, and states are counted down to −12 eV. A shell may have gaps between its marks, so its centre is a mean and needn't be a level. Weight in a distant band can pull a mark far out, and the centre too.", "The shares of the highest filled and the lowest empty state are means over any states that are degenerate with them. Those within 0.3 eV can differ, since a flatter band nearby can outweigh that state.", "The rest of the states lies in shells that aren't named, such as most elements' outer s, or in no orbital, as between the atoms. Most metals' empty p shells aren't projected on, so their neighbours' counts and shares take in part of that weight.", "The d shell of Nd is wide enough to take in part of the neighbours' states, so its weight in the filled states can be too high.", "The remaining notes are on the crystal's structure and ground state.", "Nd is calculated as trivalent, with its 4f electrons held in the core, so their moment and levels are left out. Its PAW file is pslibrary's, regenerated with an added f projector that was set by agreement with VASP.", "The gap in r²SCAN is usually too narrow, but the 4f levels that are left out, above all Pr's and Tb's, can really lie inside a wide gap, and make the real one narrower still."], "caution": "The crystal's structure or ground state is in some doubt; see the notes after the results.", "values": {"filled_shells": {"Nd 5d": {"electrons_per_atom": 1.1, "centre_eV": -4.11, "lower_mark_eV": -7.8, "upper_mark_eV": -0.9}, "S 3p": {"electrons_per_atom": 1.2, "centre_eV": -6.13, "lower_mark_eV": -6.7, "upper_mark_eV": -3.9}, "O 2p": {"electrons_per_atom": 4.8, "centre_eV": -2.78, "lower_mark_eV": -6.7, "upper_mark_eV": -0.4}}, "shares_within_0.3_eV_of_the_valence_band_top_percent": {"O 2p": 98, "Nd 5d": 1, "the rest": 1}, "shares_within_0.3_eV_of_the_conduction_band_bottom_percent": {"Nd 5d": 80, "S 3p": 6, "O 2p": 5, "the rest": 9}, "shares_of_the_highest_filled_state_percent": {"O 2p": 98, "Nd 5d": 1, "the rest": 1}, "shares_of_the_lowest_empty_state_percent": {"Nd 5d": 75, "S 3p": 8, "O 2p": 7, "the rest": 10}}, "structure": {"cell": {"a": 21.549, "b": 6.698, "c": 6.941, "beta": 106.97}, "sites": [["Nd", "8f", 0.1318, 0.1452, 0.1323], ["S", "4e", 0, 0.1668, 0.25], ["S", "8f", 0.1836, 0.3164, 0.6801], ["O", "8f", 0.0235, 0.2861, 0.1088], ["O", "8f", 0.0558, 0.036, 0.3561], ["O", "8f", 0.1476, 0.4968, 0.1272], ["O", "8f", 0.1525, 0.1893, 0.8047], ["O", "8f", 0.1775, 0.1939, 0.4974], ["O", "8f", 0.2489, 0.1471, 0.2091]], "relaxed_in": "r²SCAN", "starting_structure": "a measured one from the Crystallography Open Database"}, "ground_state": {"method": "r²SCAN", "program": "our DFT code", "energy_above_hull_meV_per_atom": 0, "magnetic_order_without_4f_moments": "none"}, "notes_on_the_results": {"notes": ["The remaining notes are on the crystal's structure and ground state.", "Learned potentials relaxed some other structures of this formula and put them higher, and DFT didn't calculate them, so one may still be lower."]}, "run_times": {"this_property": ["Our DFT code, r²SCAN single point with density of states (34 atoms, 4×4×4 k-mesh, 9×9×9 k-mesh for the density of states): 1.8 min on 16 vCPUs (AMD EPYC)."]}}